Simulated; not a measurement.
{"formula": "LaFe2Al10", "space_group": "Cmcm", "property": "electric field gradients and quadrupole couplings", "method": {"name": "r²SCAN", "program": "dft", "known_error": "In our tests on 74 crystals, none a known magnet or with a U, 83 quadrupole couplings lay typically 10% from the measured ones, but small ones can be far off, and in four salts with nearly degenerate d orbitals Fe's Mössbauer splittings were mostly 1.6 to 3 times too large."}, "notes": ["The gradients are for atoms at rest. Vzz is the tensor's principal value of largest size. A coupling is the size of eQVzz/h, for the isotope's tabulated quadrupole moment Q (Stone, IAEA, INDC(NDS)-0833, 2021). A site's number counts its element's sites in the structure's order.", "The gradients are those of the magnetic state, whose order, uneven filling of the orbitals or slight distortion can give a site a gradient or an asymmetry that the structure's symmetry forbids. Where it makes a site's atoms differ, the largest is given. An NQR line leaves out the hyperfine field of that order, which would split it.", "The remaining notes are on the crystal's structure and ground state.", "r²SCAN puts the magnetic metals Cr, Fe and Co too low in energy beside many of their compounds, so one that has been made can seem unstable, most of all where that element is among its competing phases.", "r²SCAN can give a metal moments that are too large, or that the real one lacks, and can choose the wrong order."], "caution": "Some of these results are doubtful; see the notes after them.", "values": {"sites": {"La": {"Vzz_1e21_V_per_m2": -1.44, "asymmetry": 0.5, "isotope": "139La", "quadrupole_coupling_size_MHz": 7.19, "highest_NQR_line_MHz": 1.5}, "Fe": {"Vzz_1e21_V_per_m2": 1.57, "asymmetry": 0.05}, "Al1": {"Vzz_1e21_V_per_m2": -3.12, "asymmetry": 0.02, "Vzz_axis": "along b (towards a neighbouring Fe)", "isotope": "27Al", "quadrupole_coupling_size_MHz": 11.1, "highest_NQR_line_MHz": 3.32}, "Al2": {"Vzz_1e21_V_per_m2": 2.27, "asymmetry": 0.01, "Vzz_axis": "at 64° to its shortest bond (to Al)", "isotope": "27Al", "quadrupole_coupling_size_MHz": 8.04, "highest_NQR_line_MHz": 2.41}, "Al3": {"Vzz_1e21_V_per_m2": 2.73, "asymmetry": 0.04, "Vzz_axis": "at 44° to its shortest bond (to Al)", "isotope": "27Al", "quadrupole_coupling_size_MHz": 9.69, "highest_NQR_line_MHz": 2.91}, "Al4": {"Vzz_1e21_V_per_m2": -0.81, "asymmetry": 0.2, "Vzz_axis": "along a (towards a neighbouring Al)", "isotope": "27Al", "quadrupole_coupling_size_MHz": 2.86, "highest_NQR_line_MHz": 0.851}, "Al5": {"Vzz_1e21_V_per_m2": 2.38, "asymmetry": 0.62, "Vzz_axis": "along a", "isotope": "27Al", "quadrupole_coupling_size_MHz": 8.44, "highest_NQR_line_MHz": 2.38}}}, "structure": {"cell": {"a": 8.984, "b": 10.202, "c": 9.042}, "sites": [["La", "4c", 0, 0.1212, 0.25], ["Fe", "8d", 0.25, 0.25, 0], ["Al", "8e", 0.2303, 0, 0], ["Al", "8f", 0, 0.1658, 0.5995], ["Al", "8f", 0, 0.3779, 0.0531], ["Al", "8g", 0.1483, 0.6273, 0.25], ["Al", "8g", 0.231, 0.3608, 0.25]], "relaxed_in": "r²SCAN", "starting_structure": "a calculated one from the Materials Project"}, "ground_state": {"method": "r²SCAN", "program": "dft", "energy_above_hull_meV_per_atom": 8, "magnetic_order": "antiferromagnetic"}, "notes_on_the_results": {"notes": ["By Löwdin's projections, Al1's p orbital along the axis of Vzz holds 0.83 electrons, and the two across it 0.66 each on average; Al3's p orbital along the axis of Vzz holds 0.63 electrons, and the two across it 0.77 each on average; Al5's p orbital along the axis of Vzz holds 0.66 electrons, and the two across it 0.79 each on average. These counts move charge from anions to cations, so they compare only between sites with like neighbours, and to about 0.03 electron. In our tests an imbalance of under 0.2 electron followed the gradient poorly.", "At La and Fe, a coarser mesh of k-points may change the gradient by up to a quarter, or by 0.04 × 10²¹ V/m² where it is small."]}, "run_times": {"this_property": ["r²SCAN single point with electric field gradients, 2 runs (26 atoms, spin-polarised): 69 s (128 k-points) and 99 s (256 k-points) on 16 vCPUs (AMD EPYC).", "r²SCAN single point (26 atoms, 240 k-points, spin-polarised): 1.9 min on 16 vCPUs (AMD EPYC).", "Together these used 76 vCPU-minutes."]}}